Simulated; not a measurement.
{"formula": "CIF3", "space_group": "Cmce", "property": "Bader charges", "method": {"name": "r²SCAN+rVV10, with Bader's analysis of the density", "program": "our DFT code", "known_error": "In our tests on over 100 crystals, our DFT code's and VASP's mean charges of an element differed by 0.01 e in the median, and by about 0.3 e at most, in perchlorates, where our DFT code's match a calculation with all the electrons."}, "notes": ["A Bader charge is not an oxidation state: in a salt it's usually smaller, and in an alloy it also counts how the atoms share the space.", "Our own script averages the atoms' charges, and gives any maximum of the density on a bond between two like atoms of a non-metal or metalloid to those atoms.", "The values leave out spin–orbit coupling.", "The remaining notes are on the crystal's structure and ground state.", "In a crystal of molecules, the gap in r²SCAN+rVV10 was typically 35 to 45% narrower than by G₀W₀ in our tests.", "With spin–orbit coupling a gap in r²SCAN+rVV10 is usually too narrow, so it needn't be nearer the real one than the gap without."], "values": {"mean_charges_e": {"C": 1.86, "I": 0.15, "F": -0.67}, "mean_basin_volumes_Å3": {"C": 3.9, "I": 44.7, "F": 15.1}}, "structure": {"cell": {"a": 6.971, "b": 5.737, "c": 19.572}, "sites": [["C", "8f", 0, 0.1317, 0.0948], ["I", "8f", 0, 0.1477, 0.6848], ["F", "8f", 0, 0.0922, 0.8876], ["F", "16g", 0.1547, 0.1737, 0.0571]], "relaxed_in": "r²SCAN+rVV10", "starting_structure": "a calculated one from the Materials Project"}, "ground_state": {"method": "r²SCAN+rVV10", "program": "our DFT code", "energy_above_hull_meV_per_atom": 191, "magnetic_order": "none"}, "notes_on_the_results": {"notes": ["The basins leave out 4% of the cell, where the density is under 0.001 electrons per bohr³."]}, "run_times": {"this_property": ["Our DFT code, r²SCAN+rVV10 single point with Bader charges (20 atoms, 98 k-points): 22 s on 16 vCPUs (Intel Xeon)."]}}